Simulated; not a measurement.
{"formula": "ScCoAl", "space_group": "P-62m", "property": "orbital make-up of the electronic states", "method": {"name": "r²SCAN, with Löwdin's projections of the states", "program": "our DFT code", "known_error": "In our tests on 61 crystals, our DFT code and VASP agreed within 0.05 eV on a centre and 1 point on a share nine times in ten, but another choice of orbitals often changes a share by 10 to 60% of itself, and typically moves a centre by 0.1 eV, or by 0.3 for an early metal's d and 0.7 for a metal's p."}, "notes": ["Our DFT code projects the states on free atoms' orbitals, made orthogonal by Löwdin's method, and our own script averages over energy, so counts and shares are approximate.", "A shell's centre is the mean energy of the middle 80% of its filled states, over all its element's atoms, and its marks are the means around their 10% and 90% points. Its count includes its share of the bonds, so a formally empty shell has one too.", "Energies are from the Fermi level, and states are counted down to −12 eV, or −17 for Sc 3d and Al 3p. A shell may have gaps between its marks, so its centre is a mean and needn't be a level. Weight in a distant band can pull a mark far out, and the centre too.", "Densities of states are of both spins, and are converged to about 5%, except beside narrow peaks and in dips. Those at the Fermi level are averaged over about 0.1 eV, so beside a steep edge they take in its tail.", "The rest of the states lies in shells that aren't named, such as most elements' outer s, or in no orbital, as between the atoms. Most metals' empty p shells aren't projected on, so their neighbours' counts and shares take in part of that weight.", "The d shell of Sc is wide enough to take in part of the neighbours' states, so its weight in the filled states and at the Fermi level can be too high.", "The remaining notes are on the crystal's structure and ground state.", "r²SCAN puts the magnetic metals Cr, Fe and Co too low in energy beside many of their compounds, so one that has been made can seem unstable, most of all where that element is among its competing phases.", "r²SCAN can give a metal moments that are too large, or that the real one lacks, and can choose the wrong order."], "caution": "The crystal's structure or ground state is in some doubt; see the notes after the results.", "values": {"filled_shells": {"Sc 3d": {"electrons_per_atom": 1.9, "centre_eV": -1.9, "lower_mark_eV": -4.4, "upper_mark_eV": -0.4}, "Co 3d": {"electrons_per_atom": 8.0, "centre_eV": -1.66, "lower_mark_eV": -2.9, "upper_mark_eV": -0.7}, "Al 3p": {"electrons_per_atom": 2.4, "centre_eV": -2.91, "lower_mark_eV": -6.0, "upper_mark_eV": -0.5}}, "states_at_the_fermi_level_per_eV_per_atom": 0.55, "mean_states_per_eV_per_atom_in_ranges_from_the_fermi_level": {"−1.5 to 0 eV": 1.21, "−0.3 to 0 eV": 0.6, "0 to 0.3 eV": 0.77, "0 to 1.5 eV": 0.56}, "shares_at_the_fermi_level_percent": {"Co 3d": 36, "Sc 3d": 30, "Al 3p": 25, "the rest": 9}, "states_at_the_fermi_level_per_eV_per_atom_of_its_element": {"Sc 3d": 0.5, "Co 3d": 0.6, "Al 3p": 0.41}}, "structure": {"cell": {"a": 6.806, "c": 3.504}, "sites": [["Sc", "3f", 0.409, 0, 0], ["Co", "1a", 0, 0, 0], ["Co", "2d", "1/3", "2/3", 0.5], ["Al", "3g", 0.7526, 0, 0.5]], "relaxed_in": "r²SCAN", "starting_structure": "a calculated one from the Open Quantum Materials Database"}, "ground_state": {"method": "r²SCAN", "program": "our DFT code", "energy_above_hull_meV_per_atom": 70, "magnetic_order": "antiferromagnetic"}, "notes_on_the_results": {"notes": ["Within 1.5 eV of the Fermi level the density of states, per eV and atom and averaged over about 0.1 eV, is highest (2.62) at −1.25 eV. It stays above half of that from −1.63 to −1.02 eV, which reaches beyond those 1.5 eV. Within 1.5 eV of the Fermi level it is lowest (0.33) at +1.20 eV.", "The remaining notes are on the crystal's structure and ground state.", "Another structure of this formula, one from the Materials Project in space group Amm2, lies 32 meV per atom below the crystal."]}, "run_times": {"this_property": ["Our DFT code, r²SCAN single point with density of states (9 atoms, 360 k-points, 2,299-point k-mesh for the density of states, spin-polarised): 62 s on 16 vCPUs (AMD EPYC)."]}}